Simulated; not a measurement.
{"series": "Wet etching by H₃PO₄, with 1 further water molecule: Si–OSiH₃, with OH or F on the centre", "what_changes": "the number of F groups on the centre", "about": "These values are gathered from the members' own records, and the series may have further members that aren't given here. A pair of members is compared in the methods that have both. The methods disagree on it if two put it in opposite orders, each by more than any stated margin, and it's otherwise too close to tell if one is within that margin. Signs are counted likewise. A percentage is null where the mean size is within the margin. Agreement between methods doesn't show that they're right.", "quantities": [{"quantity": "the free-energy barrier at 25 °C, in kJ/mol, as the largest rise from the separate reactants, their complex or an intermediate", "methods_and_checks": ["Each cluster is a free molecule, whose name gives the bond that breaks after a dash, or as atoms 1 and 2 of its SMILES, and one step's rate isn't a film's etch rate. The functionals' values are def2-TZVPD single points by PySCF 2.15.1, in SMD water unless another continuum is named, on B3LYP-D4's structures, which a learned potential proposed, and with B3LYP-D4's vibrations. Any CCSD(T) is Psi4 1.11's DLPNO, with MP2's correction to the basis limit and ωB97M-V's solvation. The separate reactants are the cluster alone, and the etchant with its waters, each at 1 mol/L but for water, which is pure. Every method's barrier is along the path whose top is the lowest found by ωB97M-V, though it may start from a minimum beside that path, and every method's highest free energy is on that same path, which needn't be the lowest by the other methods. These calculations missed their check against measurements. ωB97M-V's barriers are 13 kJ/mol (17%) off on average for molecules in water, and order 49 of 53 clearly different pairs rightly, but its differences are about as far off as the measured ones are large. Against films' etch rates it's 27 kJ/mol (30%) off for Si, Ge and their compounds, and 44 (54%) too low for metals' oxides. It orders only 24 of 35 clear pairs of films rightly, and wrongly makes nitride faster than silica in dilute HF, and Ge slower than Si in H₂O₂."], "members": [{"member": "Si(OH)₃–OSiH₃", "note": "Associative.", "ωB97M-V": 76.8, "PBE0-D3(BJ)": 71.1, "r²SCAN-D4": 65.1, "LC-ωPBE-D3(BJ)": 72.9, "ωB97M-V in C-PCM": 75.8}, {"member": "Si(OH)₂F–OSiH₃", "note": "Associative.", "ωB97M-V": 57.5, "PBE0-D3(BJ)": 55.4, "r²SCAN-D4": 50.1, "LC-ωPBE-D3(BJ)": 53.9, "CCSD(T)": 67.5, "ωB97M-V in C-PCM": 60.8}, {"member": "Si(OH)F₂–OSiH₃", "note": "Associative.", "ωB97M-V": 52.7, "PBE0-D3(BJ)": 55.0, "r²SCAN-D4": 52.3, "LC-ωPBE-D3(BJ)": 54.4, "CCSD(T)": 60.8, "ωB97M-V in C-PCM": 59.9}, {"member": "SiF₃–OSiH₃", "note": "Associative.", "ωB97M-V": 54.4, "PBE0-D3(BJ)": 62.7, "r²SCAN-D4": 55.6, "LC-ωPBE-D3(BJ)": 55.3, "CCSD(T)": 70.7, "ωB97M-V in C-PCM": 54.9}], "agreement": {"margin": 4.0, "all methods": {"on_each_member's_sign": {"agree": 4, "disagree": 0}, "on_each_pair's_order": {"agree": 3, "disagree": 2, "too_close_to_tell": 1}}, "PBE0-D3(BJ) against ωB97M-V": {"on_each_member's_sign": {"agree": 4, "disagree": 0}, "on_each_pair's_order": {"agree": 3, "disagree": 0, "too_close_to_tell": 3}, "mean_difference": 0.7, "mean_absolute_difference_as_percent_of_the_mean_size": 7.6, "mean_absolute_difference_in_changes_between_members_as_percent_of_their_mean_size": 61.5}, "r²SCAN-D4 against ωB97M-V": {"on_each_member's_sign": {"agree": 4, "disagree": 0}, "on_each_pair's_order": {"agree": 3, "disagree": 0, "too_close_to_tell": 3}, "mean_difference": -4.58, "mean_absolute_difference_as_percent_of_the_mean_size": 8.6, "mean_absolute_difference_in_changes_between_members_as_percent_of_their_mean_size": 60.6}, "LC-ωPBE-D3(BJ) against ωB97M-V": {"on_each_member's_sign": {"agree": 4, "disagree": 0}, "on_each_pair's_order": {"agree": 3, "disagree": 0, "too_close_to_tell": 3}, "mean_difference": -1.22, "mean_absolute_difference_as_percent_of_the_mean_size": 4.2, "mean_absolute_difference_in_changes_between_members_as_percent_of_their_mean_size": 28.2}, "ωB97M-V in C-PCM against ωB97M-V": {"on_each_member's_sign": {"agree": 4, "disagree": 0}, "on_each_pair's_order": {"agree": 3, "disagree": 0, "too_close_to_tell": 3}, "mean_difference": 2.5, "mean_absolute_difference_as_percent_of_the_mean_size": 5.0, "mean_absolute_difference_in_changes_between_members_as_percent_of_their_mean_size": 36.3}, "CCSD(T) against ωB97M-V": {"on_each_member's_sign": {"agree": 3, "disagree": 0}, "on_each_pair's_order": {"agree": 1, "disagree": 0, "too_close_to_tell": 2}, "mean_difference": 11.5, "mean_absolute_difference_as_percent_of_the_mean_size": 20.9, "mean_absolute_difference_in_changes_between_members_as_percent_of_their_mean_size": null}}}, {"quantity": "the path's highest free energy above the separate reactants at 25 °C, in kJ/mol", "methods_and_checks": ["Each cluster is a free molecule, whose name gives the bond that breaks after a dash, or as atoms 1 and 2 of its SMILES, and one step's rate isn't a film's etch rate. The functionals' values are def2-TZVPD single points by PySCF 2.15.1, in SMD water unless another continuum is named, on B3LYP-D4's structures, which a learned potential proposed, and with B3LYP-D4's vibrations. Any CCSD(T) is Psi4 1.11's DLPNO, with MP2's correction to the basis limit and ωB97M-V's solvation. The separate reactants are the cluster alone, and the etchant with its waters, each at 1 mol/L but for water, which is pure. Every method's barrier is along the path whose top is the lowest found by ωB97M-V, though it may start from a minimum beside that path, and every method's highest free energy is on that same path, which needn't be the lowest by the other methods. These calculations missed their check against measurements. ωB97M-V's barriers are 13 kJ/mol (17%) off on average for molecules in water, and order 49 of 53 clearly different pairs rightly, but its differences are about as far off as the measured ones are large. Against films' etch rates it's 27 kJ/mol (30%) off for Si, Ge and their compounds, and 44 (54%) too low for metals' oxides. It orders only 24 of 35 clear pairs of films rightly, and wrongly makes nitride faster than silica in dilute HF, and Ge slower than Si in H₂O₂."], "members": [{"member": "Si(OH)₃–OSiH₃", "ωB97M-V": 76.8, "PBE0-D3(BJ)": 71.1, "r²SCAN-D4": 65.1, "LC-ωPBE-D3(BJ)": 72.9, "ωB97M-V in C-PCM": 75.8}, {"member": "Si(OH)₂F–OSiH₃", "ωB97M-V": 57.5, "PBE0-D3(BJ)": 55.4, "r²SCAN-D4": 50.1, "LC-ωPBE-D3(BJ)": 53.9, "CCSD(T)": 67.5, "ωB97M-V in C-PCM": 60.8}, {"member": "Si(OH)F₂–OSiH₃", "ωB97M-V": 52.7, "PBE0-D3(BJ)": 55.0, "r²SCAN-D4": 52.3, "LC-ωPBE-D3(BJ)": 54.4, "CCSD(T)": 60.8, "ωB97M-V in C-PCM": 59.9}, {"member": "SiF₃–OSiH₃", "ωB97M-V": 54.4, "PBE0-D3(BJ)": 62.7, "r²SCAN-D4": 55.6, "LC-ωPBE-D3(BJ)": 55.3, "CCSD(T)": 70.7, "ωB97M-V in C-PCM": 54.9}], "agreement": {"margin": 4.0, "all methods": {"on_each_member's_sign": {"agree": 4, "disagree": 0}, "on_each_pair's_order": {"agree": 3, "disagree": 2, "too_close_to_tell": 1}}, "PBE0-D3(BJ) against ωB97M-V": {"on_each_member's_sign": {"agree": 4, "disagree": 0}, "on_each_pair's_order": {"agree": 3, "disagree": 0, "too_close_to_tell": 3}, "mean_difference": 0.7, "mean_absolute_difference_as_percent_of_the_mean_size": 7.6, "mean_absolute_difference_in_changes_between_members_as_percent_of_their_mean_size": 61.5}, "r²SCAN-D4 against ωB97M-V": {"on_each_member's_sign": {"agree": 4, "disagree": 0}, "on_each_pair's_order": {"agree": 3, "disagree": 0, "too_close_to_tell": 3}, "mean_difference": -4.58, "mean_absolute_difference_as_percent_of_the_mean_size": 8.6, "mean_absolute_difference_in_changes_between_members_as_percent_of_their_mean_size": 60.6}, "LC-ωPBE-D3(BJ) against ωB97M-V": {"on_each_member's_sign": {"agree": 4, "disagree": 0}, "on_each_pair's_order": {"agree": 3, "disagree": 0, "too_close_to_tell": 3}, "mean_difference": -1.22, "mean_absolute_difference_as_percent_of_the_mean_size": 4.2, "mean_absolute_difference_in_changes_between_members_as_percent_of_their_mean_size": 28.2}, "ωB97M-V in C-PCM against ωB97M-V": {"on_each_member's_sign": {"agree": 4, "disagree": 0}, "on_each_pair's_order": {"agree": 3, "disagree": 0, "too_close_to_tell": 3}, "mean_difference": 2.5, "mean_absolute_difference_as_percent_of_the_mean_size": 5.0, "mean_absolute_difference_in_changes_between_members_as_percent_of_their_mean_size": 36.3}, "CCSD(T) against ωB97M-V": {"on_each_member's_sign": {"agree": 3, "disagree": 0}, "on_each_pair's_order": {"agree": 1, "disagree": 0, "too_close_to_tell": 2}, "mean_difference": 11.5, "mean_absolute_difference_as_percent_of_the_mean_size": 20.9, "mean_absolute_difference_in_changes_between_members_as_percent_of_their_mean_size": null}}}, {"quantity": "the free energy of the whole reaction with the neutral reagent, between separate molecules with no explicit water at 25 °C, in kJ/mol", "methods_and_checks": ["Each cluster is a free molecule, whose name gives the bond that breaks after a dash, or as atoms 1 and 2 of its SMILES, and one step's rate isn't a film's etch rate. The functionals' values are def2-TZVPD single points by PySCF 2.15.1, in SMD water unless another continuum is named, on B3LYP-D4's structures, which a learned potential proposed, and with B3LYP-D4's vibrations. Any CCSD(T) is Psi4 1.11's DLPNO, with MP2's correction to the basis limit and ωB97M-V's solvation. The separate reactants are the cluster alone, and the etchant with its waters, each at 1 mol/L but for water, which is pure.", "Against eight measured equilibria, ωB97M-V's net reactions are 28 kJ/mol (109%) too favourable for the four in which HF replaces a borate's OH, and 6 (47%) off on average for the rest."], "members": [{"member": "Si(OH)₃–OSiH₃", "ωB97M-V": 12.1, "PBE0-D3(BJ)": 12.0, "r²SCAN-D4": 12.3, "LC-ωPBE-D3(BJ)": 12.2, "CCSD(T)": 12.9, "ωB97M-V in C-PCM": 11.0}, {"member": "Si(OH)₂F–OSiH₃", "ωB97M-V": 17.0, "PBE0-D3(BJ)": 16.9, "r²SCAN-D4": 16.9, "LC-ωPBE-D3(BJ)": 16.7, "CCSD(T)": 17.7, "ωB97M-V in C-PCM": 18.8}, {"member": "Si(OH)F₂–OSiH₃", "ωB97M-V": 23.0, "PBE0-D3(BJ)": 22.6, "r²SCAN-D4": 22.3, "LC-ωPBE-D3(BJ)": 23.1, "CCSD(T)": 23.3, "ωB97M-V in C-PCM": 24.6}, {"member": "SiF₃–OSiH₃", "ωB97M-V": 25.9, "PBE0-D3(BJ)": 25.7, "r²SCAN-D4": 24.9, "LC-ωPBE-D3(BJ)": 26.6, "CCSD(T)": 26.6, "ωB97M-V in C-PCM": 27.4}], "agreement": {"margin": 4.0, "all methods": {"on_each_member's_sign": {"agree": 4, "disagree": 0}, "on_each_pair's_order": {"agree": 5, "disagree": 0, "too_close_to_tell": 1}}, "PBE0-D3(BJ) against ωB97M-V": {"on_each_member's_sign": {"agree": 4, "disagree": 0}, "on_each_pair's_order": {"agree": 5, "disagree": 0, "too_close_to_tell": 1}, "mean_difference": -0.2, "mean_absolute_difference_as_percent_of_the_mean_size": 1.0, "mean_absolute_difference_in_changes_between_members_as_percent_of_their_mean_size": 2.1}, "r²SCAN-D4 against ωB97M-V": {"on_each_member's_sign": {"agree": 4, "disagree": 0}, "on_each_pair's_order": {"agree": 5, "disagree": 0, "too_close_to_tell": 1}, "mean_difference": -0.4, "mean_absolute_difference_as_percent_of_the_mean_size": 2.6, "mean_absolute_difference_in_changes_between_members_as_percent_of_their_mean_size": 8.9}, "LC-ωPBE-D3(BJ) against ωB97M-V": {"on_each_member's_sign": {"agree": 4, "disagree": 0}, "on_each_pair's_order": {"agree": 5, "disagree": 0, "too_close_to_tell": 1}, "mean_difference": 0.15, "mean_absolute_difference_as_percent_of_the_mean_size": 1.5, "mean_absolute_difference_in_changes_between_members_as_percent_of_their_mean_size": 6.3}, "CCSD(T) against ωB97M-V": {"on_each_member's_sign": {"agree": 4, "disagree": 0}, "on_each_pair's_order": {"agree": 5, "disagree": 0, "too_close_to_tell": 1}, "mean_difference": 0.625, "mean_absolute_difference_as_percent_of_the_mean_size": 3.2, "mean_absolute_difference_in_changes_between_members_as_percent_of_their_mean_size": 3.2}, "ωB97M-V in C-PCM against ωB97M-V": {"on_each_member's_sign": {"agree": 4, "disagree": 0}, "on_each_pair's_order": {"agree": 5, "disagree": 0, "too_close_to_tell": 1}, "mean_difference": 0.95, "mean_absolute_difference_as_percent_of_the_mean_size": 7.7, "mean_absolute_difference_in_changes_between_members_as_percent_of_their_mean_size": 18.6}}}]}